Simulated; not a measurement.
{"formula": "Ag2HgBr3Cl", "space_group": "Cm", "property": "Bader charges", "method": {"name": "r²SCAN+rVV10, with Bader's analysis of the density", "program": "our DFT code", "known_error": "In our tests on over 100 crystals, our DFT code's and VASP's mean charges of an element differed by 0.01 e in the median, and by about 0.3 e at most, in perchlorates, where our DFT code's match a calculation with all the electrons."}, "notes": ["Sites are numbered by element in the order of the structure's list, and are given only where an element's atoms differ by 0.05 e or more.", "A Bader charge is not an oxidation state: in a salt it's usually smaller, and in an alloy it also counts how the atoms share the space.", "Our own script averages the atoms' charges, and gives any maximum of the density on a bond between two like atoms of a non-metal or metalloid to those atoms.", "The values leave out spin–orbit coupling.", "The remaining notes are on the crystal's structure and ground state.", "r²SCAN+rVV10 puts Cu's and Ag's filled d levels too high, so such a compound's gap is typically 1 to 2 eV too narrow, and can close."], "caution": "The crystal's structure or ground state is in some doubt; see the notes after the results.", "values": {"mean_charges_e": {"Ag": 0.54, "Hg": 0.79, "Br": -0.44, "Cl": -0.56}, "charges_of_unlike_sites_e": {"Br1": -0.39, "Br2": -0.41, "Br3": -0.5}, "mean_basin_volumes_Å3": {"Ag": 19.5, "Hg": 21.4, "Br": 31.2, "Cl": 28.3}}, "structure": {"cell": {"a": 13.982, "b": 4.215, "c": 6.859, "beta": 115.16}, "sites": [["Ag", "2a", 0, 0, 0], ["Ag", "2a", 0.2506, 0, 0.2409], ["Hg", "2a", 0.525, 0, 0.5512], ["Br", "2a", 0.3877, 0, 0.7144], ["Br", "2a", 0.6305, 0, 0.3166], ["Br", "2a", 0.8796, 0, 0.2244], ["Cl", "2a", 0.1368, 0, 0.8126]], "relaxed_in": "r²SCAN+rVV10", "starting_structure": "a calculated one from the Open Quantum Materials Database"}, "ground_state": {"method": "r²SCAN+rVV10", "program": "our DFT code", "energy_above_hull_meV_per_atom": 25, "magnetic_order": "none"}, "notes_on_the_results": {"notes": ["The remaining notes are on the crystal's structure and ground state.", "The crystal's relaxation moved far from the starting structure.", "The crystal's relaxation began in space group P1 with 7 atoms in the primitive cell, and ended within 0.03 Å of the higher symmetry of space group Cm."]}, "run_times": {"this_property": ["Our DFT code, r²SCAN+rVV10 single point with Bader charges (7 atoms, 225 k-points): 22 s on 16 vCPUs (Intel Xeon)."]}}